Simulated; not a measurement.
{"formula": "TaO2Cl", "space_group": "Cmcm", "property": "band gap under pressure", "method": {"name": "r²SCAN+rVV10, from cells of slightly less and more volume with the shape and atoms relaxed, at 0 K", "program": "dft", "known_error": "In our tests of r²SCAN on nine mostly stiff crystals without moments, the gap's dE/d ln V was on average 1.0 eV from the measured one and its dE/dP 7 meV per GPa, though a soft crystal's error per GPa can be many times that."}, "notes": ["Its molecules, chains or layers are only weakly bound to one another, so the modulus, and any slope per GPa, is rough.", "The slopes leave out spin–orbit coupling, which can change them.", "The remaining notes are on the crystal's structure and ground state.", "The gap in r²SCAN+rVV10 is typically 20 to 30% too narrow, by our tests."], "structure": {"cell": {"a": 3.805, "b": 18.129, "c": 3.657}, "sites": [["Ta", "4c", 0, 0.0792, 0.25], ["O", "4c", 0, 0.5908, 0.25], ["O", "4c", 0, 0.9657, 0.25], ["Cl", "4c", 0, 0.8173, 0.25]], "relaxed_in": "r²SCAN+rVV10", "starting_structure": "a calculated one from the Open Quantum Materials Database"}, "values": {"gap_slope_with_pressure_meV_per_GPa": -51.2, "gap_slope_with_log_volume_eV": 1.82, "least_direct_gap_slope_with_log_volume_eV": 1.82, "hydrostatic_bulk_modulus_GPa": 35.6}, "ground_state": {"method": "r²SCAN+rVV10", "program": "dft", "energy_above_hull_meV_per_atom": 9, "band_gap_eV": 2.7, "band_gap_with_spin_orbit_eV": 2.68, "magnetic_order": "none"}, "notes_on_the_results": {"notes": ["With 2% less and more volume (steps of 0.02 in ln V), and the shape and atoms relaxed, the pressure changes by +0.84 and −0.59 GPa, which is a bulk modulus of 35.6 GPa. Each 1% of volume changes a by 0.05%, b by 0.91% and c by 0.04%.", "The r²SCAN+rVV10 gap changes by −38 meV when squeezed and by +35 meV when stretched, so dE/d ln V is 1.82 eV and dE/dP is −51.2 meV per GPa.", "The gap stays direct, so the least direct gap has nearly the same slope."]}, "run_times": {"this_property": ["r²SCAN+rVV10 relaxation in a fixed cell, 6 runs (8 atoms, 280 k-points): from 4 s (1 step) to 32 s (5 steps) on 16 vCPUs, summing to 61 s.", "r²SCAN+rVV10 single point with band energies, 3 runs (8 atoms, 80 k-points): from 4 s to 5 s (both of those: bands at 47 k-points) on 4 vCPUs (AMD EPYC), summing to 13 s.", "Together these used 17 vCPU-minutes."]}}